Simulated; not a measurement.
{"formula": "GeSi", "space_group": "Pmma", "property": "infrared spectrum", "method": {"name": "r²SCAN, from the harmonic vibrations at Γ and the Born charges", "program": "dft", "known_error": "In our tests of r²SCAN on 200 measured infrared and Raman lines of 41 crystals, half of the frequencies were within 1.6% and nine in ten within 7%, soft ones worst, but no intensity was compared with a measurement."}, "notes": ["By symmetry, the optical modes are 2Ag + 2B2g + 2B3g, seen in Raman spectra alone; and B1u + B2u + B3u, seen in infrared spectra alone.", "Only a few kinds of bond are examined in naming a mode's motion, so it may also stretch others.", "The lines are at their harmonic, transverse frequencies. Stability away from Γ wasn't calculated. Intensities are areas, averaged over directions and for a mole of the formula as it's written. A relative one has the largest as 100, and is null where symmetry forbids the line. Brackets give the direction of the field that is absorbed. Only the main shares of the kinetic energy are given."], "caution": "Some of these results are doubtful; see the notes after them.", "structure": {"cell": {"a": 3.922, "b": 3.927, "c": 5.549}, "sites": [["Ge", "2e", 0.25, 0, 0.1306], ["Si", "2f", 0.25, 0.5, 0.38]], "relaxed_in": "r²SCAN", "starting_structure": "a calculated one from the Alexandria database"}, "values": {"infrared_active_lines": 3, "strongest_line_cm-1": 331, "its_intensity_km_per_mol": 0.52, "total_intensity_km_per_mol": 1.19, "highest_polar_longitudinal_frequency_cm-1": 371, "lines": [{"frequency_cm-1": 109, "symmetry": "B3g", "relative_intensity": null, "raman_active": true, "kinetic_energy": "Ge 77%, Si 23%"}, {"frequency_cm-1": 121, "symmetry": "B3u (∥ a)", "relative_intensity": 99, "raman_active": false, "kinetic_energy": "Si 72%, Ge 28%"}, {"frequency_cm-1": 269, "symmetry": "Ag", "relative_intensity": null, "raman_active": true, "kinetic_energy": "Ge 96%"}, {"frequency_cm-1": 283, "symmetry": "B2g", "relative_intensity": null, "raman_active": true, "kinetic_energy": "Ge 99%"}, {"frequency_cm-1": 331, "symmetry": "B1u (∥ c)", "relative_intensity": 100, "raman_active": false, "kinetic_energy": "Si 72%, Ge 28%", "motion": "stretches Ge–Si"}, {"frequency_cm-1": 371, "symmetry": "B2u (∥ b)", "relative_intensity": 27, "raman_active": false, "kinetic_energy": "Si 72%, Ge 28%", "motion": "stretches Ge–Si"}, {"frequency_cm-1": 422, "symmetry": "B3g", "relative_intensity": null, "raman_active": true, "kinetic_energy": "Si 77%, Ge 23%", "motion": "stretches Ge–Si"}, {"frequency_cm-1": 461, "symmetry": "Ag", "relative_intensity": null, "raman_active": true, "kinetic_energy": "Si 96%", "motion": "stretches Si–Si and Ge–Si"}, {"frequency_cm-1": 486, "symmetry": "B2g", "relative_intensity": null, "raman_active": true, "kinetic_energy": "Si 99%", "motion": "stretches Si–Si"}]}, "ground_state": {"method": "r²SCAN", "program": "dft", "energy_above_hull_meV_per_atom": 10, "magnetic_order": "none"}, "notes_on_the_results": {"notes": ["The second strongest line, at 121 cm⁻¹, is 99% as strong as the strongest, so a small error could make them change places.", "The Born charges, as means over directions and each element's atoms, are 0.05 for Ge and −0.05 for Si.", "The remaining notes are on the crystal's structure and ground state.", "At its size, the gap in r²SCAN is typically 20 to 40% too narrow, by our tests, and can be under half the real one."]}, "run_times": {"this_property": ["r²SCAN DFPT Γ-point phonons, permittivity and Born charges with their ground state (4 atoms, 240 k-points, 1,470-point k-mesh for the density and further k-points of its own for the field's response): 20 s on 16 vCPUs (AMD EPYC)."]}}